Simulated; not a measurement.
{"film": "amorphous In–Ga–Zn oxide (In:Ga:Zn = 3:1:1)", "defect": "an oxygen vacancy", "method": "Plane-wave PAW DFT in VASP 6.6.1, with the potentials In_d, Ga_d_GW, Zn, O and H, at 450 eV, in a periodic amorphous cell of about 72 metal atoms, made self-consistent at the one k-point (¼, ¼, ¼). Each run begins with a rough one in PBEsol, which in a charged cell gives a BRMIX warning, as it starts from neutral atoms. Every run is a single point at a structure that r²SCAN relaxed in our DFT code, in a cell that a learned potential had quenched. A defect's structure is a minimum from a search about one site. It needn't be the lowest there, nor its charge the stable one. The cell has one defect for about 100 O, and a uniform background cancels any charge. Its O are matched to the perfect film's by the least movement, which also names any vacant site, and a distance from the defect is from the nearest of that site and its H. r²SCAN and LAK are meta-GGAs, and HSE06 is a screened hybrid. A shift is a core electron's binding energy, as XPS sees it, less its element's mean in the perfect cell. An initial-state shift has no hole, and is that of the depth of r²SCAN's 1s level, for the metals too. A shift with the hole comes from the cost in total energy of taking an electron from one atom's O 1s, In 3d, Ga 2p or Zn 2p shell and out of the cell, while the valence electrons relax, without spin, and the atoms and the other core electrons are held. That cost less the 1s level's depth is set against its mean over eight O, or two atoms of that metal, drawn at random from the perfect cell, and the difference is added to the initial-state shift. A defect's cell is aligned with the perfect one on the levels of the half of the atoms that lie furthest from the defect. The atoms described are any hydroxyl's O, the nearest metal to any H on metal and, where electrons are trapped, the nearby metal or pair of metals whose spheres gain most s electrons in r²SCAN. Beside an H, those must also match the metals that hold the electrons in our DFT code. If that leaves no O or no metal, the most changed one is added, which is that within 4 Å whose 1s level the defect moves most, up or down. In, Ga and Zn count as bonded to O within 2.65, 2.35 and 2.5 Å, and to H within 2.45, 2.2 and 2.25, and H to O within 1.3.", "film's_making": "The film is modelled by 8 cubic, periodic and stoichiometric cells of 168 atoms, with no surface and no hydrogen of their own. A learned potential cooled each from a melt, at 10 K/ps from 1,900 to 700 K, at no pressure. r²SCAN relaxed the cells to zero pressure, though a cube keeps a shear stress of about 1 GPa, and aged them: it put a vacancy (neutral, and +2) or a proton at each O, or a hydride beside each metal atom, relaxed, undid that and relaxed again, and kept any form that was over 0.04 eV lower with no O–O or metal–metal bond. A wider search can still find lower ones. A sputtered or ALD film isn't made so, and its structure may differ.", "known_errors": "An initial-state shift can have the wrong sign beside a defect: in our first 450 or so defects, r²SCAN's hole added 0.4 to 1.0 eV at a hydroxyl, and took 0.3 to 1.0 eV from a metal with trapped electrons, 0.2 ± 0.1 from a hydride's metal and 0.1 ± 0.2 from an O beside a vacancy. Beside a charged defect that was alone, with no free carriers, the shifts would be roughly 0.2 eV higher for each positive charge and lower for each negative one, which can be 100% of them, and that isn't added. The few drawn atoms leave the zero of the shifts with a hole unsure by about 0.04 eV, or 8% of a shift of 0.5 eV. In five defects' cells, a cutoff of 600 eV or four k-points moved r²SCAN's shifts by at most 0.01 eV, or 2% of their mean size. Between gases, such shifts were within about 5% of those of PySCF with all electrons, though each metal had only two or three gases. No larger cell was tried, and no second code has repeated a film.", "lab_check": "Against hydroxyls' measured O 1s shifts in eight crystalline hydroxides and oxyhydroxides, r²SCAN's were 14% (0.16 eV) off on average, mostly too small, which passes our bar of 25%. LAK's and HSE06's were 12% off. In amorphous InGaZnO₄, ZnGa₂O₄ and ZnAl₂O₄, seven separations of O 1s from a metal's line, less the same in that metal's own oxide, were 92% (0.23 eV) off in r²SCAN, which misses that bar, though the sources themselves scatter by 0.1 to 0.3 eV. The shifts of metal–metal bonds in GaSe and InSe had the right sign and were 33% too small, but are too few for a test. No shift at a vacancy or a hydride was checked.", "series": "XPS shifts: oxygen vacancies in amorphous In–Ga–Zn oxide (In:Ga:Zn = 3:1:1)", "cell": {"name": "cell 7, site 115", "atoms_with_no_defect": "In42 Ga14 Zn14 O98", "side_Å": 12.91, "film's_density_g/cm³": 6.27}, "charge": "+2", "metals_about_the_vacant_site_in_the_perfect_film": "In2Ga", "atoms_within_4_Å_of_the_defect_or_described_below,_by_their_numbers_in_this_cell,_xyz_in_Å": "the vacant site: 0.00 0.00 0.00; O 162: 1.30 -0.66 1.27; Ga 54: -1.10 1.67 -0.70; In 18: -1.03 -1.68 -1.03; In 38: 2.07 0.92 0.15; O 104: -1.56 0.19 -1.71; O 141: -1.30 1.68 1.12; O 122: 0.67 2.13 -0.90; O 144: -2.30 -1.57 0.80; In 5: -2.39 0.17 1.98; O 158: -0.06 -3.17 0.14; O 147: 2.94 -0.30 -1.46; O 131: 0.22 -1.89 -2.75; O 133: 1.79 2.08 1.93; O 143: -0.87 -0.79 3.19; Zn 61: -0.01 2.66 2.13; In 34: 1.40 0.09 3.22; In 4: 1.78 -2.85 1.06; O 129: 0.75 1.00 -3.44; In 29: -1.12 -2.83 2.17; In 17: 1.94 -0.68 -3.17; Ga 52: 1.10 2.62 -2.65; O 102: -2.28 2.89 -1.39", "about_this_form": ["A wider search in r²SCAN has since found a lower form at this site and charge."], "atoms": [{"line": "O 1s of atom 122", "is": "the most changed O within 4 Å", "neighbours_(and_how_many_O_each_metal_has)": "Ga at 1.84 Å (4 O), Ga at 1.86 Å (4 O), In at 2.13 Å (5 O)", "from_the_defect_Å": 2.41, "in_the_perfect_film": "Ga at 1.82 Å (4 O), Ga at 1.89 Å (5 O), In at 2.25 Å (6 O)", "moved_from_there_Å": 0.27, "initial-state_shift_in_r²SCAN_eV": 0.34, "of_which_the_change_from_the_perfect_film_eV": 0.68, "shift_with_the_hole_eV": {"r²SCAN": 0.61, "LAK": 0.63, "HSE06": 0.65}}, {"line": "In 3d of atom 18", "is": "the most changed metal within 4 Å", "neighbours": "O at 2.06, 2.13, 2.13, 2.14 and 2.23 Å; nearest metal In at 3.14 Å", "from_the_defect_Å": 2.22, "in_the_perfect_film": "O at 2.06, 2.11, 2.18, 2.21, 2.23 and 2.31 Å; nearest metal Ga at 3.10 Å", "moved_from_there_Å": 0.16, "initial-state_shift_in_r²SCAN_eV": 0.18, "of_which_the_change_from_the_perfect_film_eV": 0.51, "shift_with_the_hole_eV": {"r²SCAN": 0.21, "LAK": 0.21, "HSE06": 0.23}}], "other_atoms_within_4_Å": {"columns": "the atom (and its neighbours), its distance from the defect in Å, its initial-state shift in r²SCAN, and the change in that from the perfect film, in eV", "rows": ["O 162 (In3, was In3Ga) 1.93 -0.20 -0.21", "Ga 54 (4 O, was 5 O) 2.12 -0.05 0.05", "In 38 (5 O, was 6 O) 2.27 -0.14 0.19", "O 104 (In2Ga, was In3Ga) 2.32 0.09 0.09", "O 141 (InGaZn) 2.40 0.40 0.23", "O 144 (In4) 2.90 0.42 0.14", "In 5 (5 O) 3.11 0.04 -0.03", "O 158 (In4) 3.17 0.08 -0.04", "O 147 (In3Ga) 3.30 0.28 0.04", "O 131 (In3) 3.34 0.35 0.25", "O 133 (In3Zn) 3.36 -0.07 -0.02", "O 143 (In4) 3.40 -0.34 -0.30", "Zn 61 (4 O) 3.41 0.24 -0.09", "In 34 (6 O) 3.51 0.03 0.13", "In 4 (5 O) 3.52 0.24 -0.23", "O 129 (In2Ga) 3.66 -0.23 -0.29", "In 29 (6 O) 3.74 0.09 -0.09", "In 17 (5 O) 3.78 -0.27 -0.05", "Ga 52 (4 O) 3.89 0.08 0.12", "O 102 (InGa2) 3.93 0.36 0.34"]}, "initial-state_shifts_in_r²SCAN_of_the_cell's_97_O": {"mean_change_from_the_perfect_film_of_the_12_within_4_Å_eV": 0.08, "greatest_eV": {"here": 1.02, "at_the_same_sites_in_the_perfect_film": 0.7}, "number_over_+0.8_eV": {"here": 1, "at_the_same_sites_in_the_perfect_film": 0}}, "rough_addition_to_the_shifts_beside_the_defect_if_it_were_alone,_with_no_background_or_free_carriers,_as_a_point_charge_in_the_film's_calculated_static_permittivity_eV": 0.37, "mean_seconds_for_one_hole_on_16_vCPUs,_with_the_last_two_starting_from_r²SCAN's_orbitals": {"the start in PBEsol": 246, "r²SCAN": 427, "LAK": 592, "HSE06": 2632}, "run_times": ["r²SCAN ground state, with core levels and field gradients, in VASP, 2 runs (167 to 168 atoms): 625 to 666 s each on 16 vCPUs (Intel Xeon).", "single points with a core hole in r²SCAN, then LAK, then HSE06, in VASP, 2 runs (167 atoms): 3,052 to 4,743 s each on 16 vCPUs (AMD EPYC).", "LAK ground state, with core levels and field gradients, in VASP (167 atoms): 525 s on 16 vCPUs (AMD EPYC).", "HSE06 ground state, with core levels and field gradients, in VASP (167 atoms): 2,453 s on 16 vCPUs (AMD EPYC)."]}